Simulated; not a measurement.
{"material": "amorphous ZrO₂", "defect": "O vacancy", "method": "These results are calculated by density functional theory, in the hybrid HSE06 unless a key names another functional. The film is modelled by 6 periodic cells, with no surface, which were chosen from 12 for a low energy and a wide gap. First the learned potential PET-MAD-S 1.6 quenched them from the melt at about 70 K/ps, with springs to keep hot anions from pairing. r²SCAN then aged each by keeping whichever of over 100 local disturbances lowered it, and r²SCAN+rVV10 relaxed it to zero stress. Plain r²SCAN then relaxed its atoms once more. Each site is a random O atom of a cell. The film only relaxes about the defect, and isn't melted or annealed with it. The search can move the defect by a bond or more, and to another place at each charge. Our plane-wave PAW DFT code relaxed each charge at fixed volume and spin, first in r²SCAN (500 eV) from distorted starts and from the neighbouring charges' structures, and then in HSE06 (450 eV) from the best of those, at Γ. Spin–orbit coupling and zero-point motion are left out. Charged cells have Kumagai and Oba's correction, and vertical levels that of Gake et al., both in our own code, with the film's dielectric constants from perturbation theory in r²SCAN, at Γ in one to three of its cells. A carrier that is trapped away from the defect gets a point charge of its own, even in a neutral cell. Where such a neutral has one pair and no spin, the defect's point charge is shifted by the dipole of the ions' moves. With a distant carrier the correction is rough, and can be off by more than the error stated below.", "known_error": "In our tests, mostly on vacancies, H and main-group guests in oxides and nitrides, a site's thermodynamic level in HSE06 moved by 0.05 eV in VASP at the same structures (root mean square), by 0.2 in a cell four times as large, and by 0.2 with 60% more starts, which moved a mean of six sites by 0.1. Most hardly moved, and a few by 1 eV or more. Those starts moved HSE06's vertical levels by 0.4 eV, and formation energies in both HSE06 and r²SCAN by 0.2, apart from two sites in Si₃N₄. Where we compared them, HSE06's gaps of such cells lay from about 1.5 eV under measured ones (SiO₂ and AlN) to about 1 over (Nb₂O₅), so whether a level near an edge is in a real film's gap isn't settled.", "check_against_measurements": "In HSE06, eleven vertical levels in amorphous oxides were 0.9 eV from measured absorption, photoemission and detrapping energies (root mean square), which misses our bar of 0.6, though an absorption also has the attraction that these leave out. The error in a change was 1.2 eV, against 2.1 for predicting none. HSE06's thermodynamic levels in two silicate glasses failed against redox potentials in melts: under 80% of pairs were in order, and changes were worse than predicting none. A melt compensates each charge and these cells don't, and the errors follow the defect's charge, by about 1 eV for each unit.", "definitions": "A level is the Fermi level at which two relaxed charges are equal in energy, whatever barrier lies between them. A vertical level keeps the atoms of its first charge, and has no attraction between electron and hole. Each method's edges are its own highest filled and lowest empty levels of the same cell with nothing added. They can be tail states, and they and the film's own traps can lie on the miscoordinated atoms that a fast quench leaves. U is the level at which a charge gains an electron less that at which it loses one. It is given only at sites where every carrier is on or beside the defect, so its mean needn't be the difference of the mean levels. A carrier counts as spread if under about half of it lies in a sphere of 15 atoms' volume. So small a cell can't hold a shallow, hydrogen-like state. A state with no unpaired electron is spin-restricted. Some vertical levels' final states were also tried with two unpaired electrons, of parallel or opposed spins, and the lowest that is on or beside the defect counts. Each method has its own state of each charge, which is the lowest that it found before any correction, except that one with a spread carrier has to be 0.7 eV lower to count, and one with a carrier trapped elsewhere 0.5 eV. Charges that weren't tried can be lower, as the film itself can trap further carriers. A bond is any contact within 0.45 Å of the covalent radii's sum that no third atom bridges at over 80°. But two cations, or two anions, that have two N or O neighbours in common count as bonded only if they share a filled orbital near the gap. Formation energies have the Fermi level at the method's own valence edge, and exchange atoms with O₂ molecules. They leave out what the glass itself gained, where undoing the defect shows a gain. That as first relaxed is of the vacancy where it was made, with no search.", "charges_tried": ["+2", "+1", "0", "−1", "−2"], "sites": 12, "levels": [{"charges": "+2/+1", "above_valence_edge_in_hse06_ev": {"mean": 4.25, "standard_deviation": 0.17, "sites": 12}, "below_conduction_edge_in_hse06_ev": {"mean": 0.96, "standard_deviation": 0.21, "sites": 12}, "above_valence_edge_by_site_in_hse06_ev": [3.95, 4.22, 4.28, 4.14, 4.15, 4.39, 4.58, 4.27, 4.19, 4.35, 4.09, 4.4], "above_valence_edge_where_all_carriers_are_on_or_beside_the_defect_in_hse06_ev": {"mean": 4.26, "standard_deviation": 0.17, "sites": 11}, "above_valence_edge_in_r2scan_ev": {"mean": 3.38, "standard_deviation": 0.17, "sites": 12}, "notes_on_hse06": ["At 1 of the 12 sites a carrier lies mainly on the film's atoms beyond the defect's first neighbours at charge +1, in a trap that the film has anyway or that the defect made, or the defect has moved."]}, {"charges": "+1/0", "above_valence_edge_in_hse06_ev": {"mean": 4.39, "standard_deviation": 0.23, "sites": 12}, "below_conduction_edge_in_hse06_ev": {"mean": 0.82, "standard_deviation": 0.28, "sites": 12}, "above_valence_edge_by_site_in_hse06_ev": [3.97, 4.21, 4.42, 4.18, 4.41, 4.4, 4.32, 4.41, 4.91, 4.48, 4.54, 4.36], "above_valence_edge_where_all_carriers_are_on_or_beside_the_defect_in_hse06_ev": {"mean": 4.34, "standard_deviation": 0.16, "sites": 11}, "above_valence_edge_in_r2scan_ev": null, "notes_on_hse06": ["At 1 of the 12 sites neither charge is the lowest anywhere in the gap.", "At 1 of the 12 sites a carrier lies mainly on the film's atoms beyond the defect's first neighbours at charge +1, in a trap that the film has anyway or that the defect made, or the defect has moved."]}, {"charges": "0/−1", "above_valence_edge_in_hse06_ev": {"mean": 4.6, "standard_deviation": 0.21, "sites": 12}, "below_conduction_edge_in_hse06_ev": {"mean": 0.61, "standard_deviation": 0.17, "sites": 12}, "above_valence_edge_by_site_in_hse06_ev": [4.73, 4.9, 4.33, 4.42, 4.78, 4.76, 4.36, 4.63, 4.3, 4.5, 4.7, 4.75], "above_valence_edge_where_all_carriers_are_on_or_beside_the_defect_in_hse06_ev": {"mean": 4.66, "standard_deviation": 0.22, "sites": 7}, "above_valence_edge_in_r2scan_ev": null, "notes_on_hse06": ["At 5 of the 12 sites a carrier lies mainly on the film's atoms beyond the defect's first neighbours at charge −1, in a trap that the film has anyway or that the defect made, or the defect has moved.", "At 1 of the 12 sites neither charge is the lowest anywhere in the gap."]}, {"charges": "−1/−2", "above_valence_edge_in_hse06_ev": {"mean": 4.76, "standard_deviation": 0.22, "sites": 12}, "below_conduction_edge_in_hse06_ev": {"mean": 0.44, "standard_deviation": 0.19, "sites": 12}, "above_valence_edge_by_site_in_hse06_ev": [4.84, 5.0, 4.57, 4.75, 4.99, 4.56, 4.97, 4.78, 4.98, 4.31, 4.84, 4.56], "above_valence_edge_where_all_carriers_are_on_or_beside_the_defect_in_hse06_ev": {"mean": 4.88, "standard_deviation": 0.18, "sites": 5}, "above_valence_edge_in_r2scan_ev": {"mean": 3.97, "standard_deviation": 0.21, "sites": 12}, "notes_on_hse06": ["At 5 of the 12 sites a carrier lies mainly on the film's atoms beyond the defect's first neighbours at charge −1 and −2, in a trap that the film has anyway or that the defect made, or the defect has moved.", "At 2 of the 12 sites a carrier lies mainly on the film's atoms beyond the defect's first neighbours at charge −2, in a trap that the film has anyway or that the defect made, or the defect has moved."]}, {"charges": "+2/0", "above_valence_edge_in_hse06_ev": {"mean": 4.32, "standard_deviation": 0.15, "sites": 12}, "below_conduction_edge_in_hse06_ev": {"mean": 0.89, "standard_deviation": 0.21, "sites": 12}, "above_valence_edge_by_site_in_hse06_ev": [3.96, 4.21, 4.35, 4.16, 4.28, 4.4, 4.45, 4.34, 4.55, 4.41, 4.32, 4.38], "above_valence_edge_in_r2scan_ev": null}, {"charges": "+1/−1", "above_valence_edge_in_hse06_ev": {"mean": 4.49, "standard_deviation": 0.12, "sites": 12}, "below_conduction_edge_in_hse06_ev": {"mean": 0.72, "standard_deviation": 0.14, "sites": 12}, "above_valence_edge_by_site_in_hse06_ev": [4.35, 4.55, 4.38, 4.3, 4.6, 4.58, 4.34, 4.52, 4.61, 4.49, 4.62, 4.56], "above_valence_edge_where_all_carriers_are_on_or_beside_the_defect_in_hse06_ev": {"mean": 4.48, "standard_deviation": 0.12, "sites": 7}, "above_valence_edge_in_r2scan_ev": {"mean": 3.67, "standard_deviation": 0.13, "sites": 12}, "notes_on_hse06": ["At 4 of the 12 sites a carrier lies mainly on the film's atoms beyond the defect's first neighbours at charge −1, in a trap that the film has anyway or that the defect made, or the defect has moved.", "At 1 of the 12 sites a carrier lies mainly on the film's atoms beyond the defect's first neighbours at charge +1 and −1, in a trap that the film has anyway or that the defect made, or the defect has moved.", "At 1 of the 12 sites neither charge is the lowest anywhere in the gap."]}, {"charges": "0/−2", "above_valence_edge_in_hse06_ev": {"mean": 4.68, "standard_deviation": 0.16, "sites": 12}, "below_conduction_edge_in_hse06_ev": {"mean": 0.53, "standard_deviation": 0.1, "sites": 12}, "above_valence_edge_by_site_in_hse06_ev": [4.79, 4.95, 4.45, 4.58, 4.89, 4.66, 4.67, 4.71, 4.64, 4.41, 4.77, 4.66], "above_valence_edge_where_all_carriers_are_on_or_beside_the_defect_in_hse06_ev": {"mean": 4.75, "standard_deviation": 0.2, "sites": 5}, "above_valence_edge_in_r2scan_ev": null, "notes_on_hse06": ["At 7 of the 12 sites a carrier lies mainly on the film's atoms beyond the defect's first neighbours at charge −2, in a trap that the film has anyway or that the defect made, or the defect has moved."]}, {"charges": "+2/−1", "above_valence_edge_in_hse06_ev": {"mean": 4.41, "standard_deviation": 0.09, "sites": 12}, "below_conduction_edge_in_hse06_ev": {"mean": 0.8, "standard_deviation": 0.13, "sites": 12}, "above_valence_edge_by_site_in_hse06_ev": [4.22, 4.44, 4.34, 4.25, 4.45, 4.52, 4.42, 4.44, 4.47, 4.44, 4.45, 4.51], "above_valence_edge_where_all_carriers_are_on_or_beside_the_defect_in_hse06_ev": {"mean": 4.41, "standard_deviation": 0.1, "sites": 7}, "above_valence_edge_in_r2scan_ev": {"mean": 3.57, "standard_deviation": 0.11, "sites": 12}, "notes_on_hse06": ["At 5 of the 12 sites a carrier lies mainly on the film's atoms beyond the defect's first neighbours at charge −1, in a trap that the film has anyway or that the defect made, or the defect has moved."]}, {"charges": "+1/−2", "above_valence_edge_in_hse06_ev": {"mean": 4.58, "standard_deviation": 0.11, "sites": 12}, "below_conduction_edge_in_hse06_ev": {"mean": 0.63, "standard_deviation": 0.11, "sites": 12}, "above_valence_edge_by_site_in_hse06_ev": [4.52, 4.7, 4.44, 4.45, 4.73, 4.57, 4.55, 4.61, 4.73, 4.43, 4.7, 4.56], "above_valence_edge_where_all_carriers_are_on_or_beside_the_defect_in_hse06_ev": {"mean": 4.59, "standard_deviation": 0.12, "sites": 5}, "above_valence_edge_in_r2scan_ev": {"mean": 3.77, "standard_deviation": 0.12, "sites": 12}, "notes_on_hse06": ["At 6 of the 12 sites a carrier lies mainly on the film's atoms beyond the defect's first neighbours at charge −2, in a trap that the film has anyway or that the defect made, or the defect has moved.", "At 1 of the 12 sites a carrier lies mainly on the film's atoms beyond the defect's first neighbours at charge +1 and −2, in a trap that the film has anyway or that the defect made, or the defect has moved."]}], "vertical_levels": [{"from_charge": "+2", "to_charge": "+1", "above_valence_edge_in_hse06_ev": {"mean": 5.07, "standard_deviation": 0.1, "sites": 3}, "below_conduction_edge_in_hse06_ev": {"mean": 0.19, "standard_deviation": 0.09, "sites": 3}, "above_valence_edge_by_site_in_hse06_ev": [5.19, null, null, null, 5.03, null, null, null, null, null, 5.0, null], "notes_on_hse06": ["At 9 of the 12 sites there is no value, as a carrier lay away from the defect, the orbital nearest the gap wasn't the defect's, the changed state wasn't found on it, or a calculation failed. Any mean leaves such sites out."]}, {"from_charge": "+1", "to_charge": "+2", "above_valence_edge_in_hse06_ev": {"mean": 2.99, "standard_deviation": 0.23, "sites": 11}, "below_conduction_edge_in_hse06_ev": {"mean": 2.22, "standard_deviation": 0.27, "sites": 11}, "above_valence_edge_by_site_in_hse06_ev": [2.47, 2.9, 3.0, 2.77, 3.11, 3.18, 3.24, 2.83, null, 3.16, 3.07, 3.2], "notes_on_hse06": ["At 1 of the 12 sites there is no value, as a carrier lay away from the defect, the orbital nearest the gap wasn't the defect's, the changed state wasn't found on it, or a calculation failed. Any mean leaves such sites out."]}, {"from_charge": "+1", "to_charge": "0", "above_valence_edge_in_hse06_ev": {"mean": 5.11, "standard_deviation": 0.12, "sites": 6}, "below_conduction_edge_in_hse06_ev": {"mean": 0.17, "standard_deviation": 0.13, "sites": 6}, "above_valence_edge_by_site_in_hse06_ev": [4.88, 5.16, 5.08, null, null, null, 5.19, 5.13, null, null, 5.19, null], "notes_on_hse06": ["At 6 of the 12 sites there is no value, as a carrier lay away from the defect, the orbital nearest the gap wasn't the defect's, the changed state wasn't found on it, or a calculation failed. Any mean leaves such sites out."]}, {"from_charge": "0", "to_charge": "+1", "above_valence_edge_in_hse06_ev": {"mean": 3.16, "standard_deviation": 0.38, "sites": 12}, "below_conduction_edge_in_hse06_ev": {"mean": 2.04, "standard_deviation": 0.43, "sites": 12}, "above_valence_edge_by_site_in_hse06_ev": [2.99, 2.87, 3.13, 3.2, 2.42, 2.79, 3.32, 3.57, 3.32, 3.56, 3.78, 3.02]}, {"from_charge": "0", "to_charge": "−1", "above_valence_edge_in_hse06_ev": {"mean": 5.39, "standard_deviation": 0.03, "sites": 2}, "below_conduction_edge_in_hse06_ev": {"mean": -0.11, "standard_deviation": 0.03, "sites": 2}, "above_valence_edge_by_site_in_hse06_ev": [5.41, null, null, null, null, null, 5.37, null, null, null, null, null], "notes_on_hse06": ["At 2 of the 12 sites it lies within the conduction band.", "At 10 of the 12 sites there is no value, as a carrier lay away from the defect, the orbital nearest the gap wasn't the defect's, the changed state wasn't found on it, or a calculation failed. Any mean leaves such sites out."]}, {"from_charge": "−1", "to_charge": "0", "above_valence_edge_in_hse06_ev": {"mean": 3.79, "standard_deviation": 0.22, "sites": 7}, "below_conduction_edge_in_hse06_ev": {"mean": 1.47, "standard_deviation": 0.18, "sites": 7}, "above_valence_edge_by_site_in_hse06_ev": [3.92, 3.93, 3.37, null, 3.97, 3.77, 3.65, null, null, null, null, 3.92], "notes_on_hse06": ["At 5 of the 12 sites there is no value, as a carrier lay away from the defect, the orbital nearest the gap wasn't the defect's, the changed state wasn't found on it, or a calculation failed. Any mean leaves such sites out."]}, {"from_charge": "−1", "to_charge": "−2", "above_valence_edge_in_hse06_ev": {"mean": 5.36, "standard_deviation": 0.11, "sites": 2}, "below_conduction_edge_in_hse06_ev": {"mean": -0.15, "standard_deviation": 0.01, "sites": 2}, "above_valence_edge_by_site_in_hse06_ev": [5.44, null, 5.29, null, null, null, null, null, null, null, null, null], "notes_on_hse06": ["At 2 of the 12 sites it lies within the conduction band.", "At 10 of the 12 sites there is no value, as a carrier lay away from the defect, the orbital nearest the gap wasn't the defect's, the changed state wasn't found on it, or a calculation failed. Any mean leaves such sites out."]}, {"from_charge": "−2", "to_charge": "−1", "above_valence_edge_in_hse06_ev": {"mean": 4.17, "standard_deviation": 0.24, "sites": 5}, "below_conduction_edge_in_hse06_ev": {"mean": 1.09, "standard_deviation": 0.18, "sites": 5}, "above_valence_edge_by_site_in_hse06_ev": [4.2, 4.37, 3.8, null, 4.37, null, 4.1, null, null, null, null, null], "notes_on_hse06": ["At 7 of the 12 sites there is no value, as a carrier lay away from the defect, the orbital nearest the gap wasn't the defect's, the changed state wasn't found on it, or a calculation failed. Any mean leaves such sites out."]}], "u_by_charge_in_hse06_ev": {"+1": {"mean": 0.08, "standard_deviation": 0.18, "sites": 11}, "0": {"mean": 0.36, "standard_deviation": 0.31, "sites": 7}, "−1": {"mean": 0.25, "standard_deviation": 0.21, "sites": 5}}, "neutral_formation_energy_as_first_relaxed_in_hse06_ev": {"mean": 6.11, "standard_deviation": 0.33, "sites": 12}, "neutral_formation_energy_as_first_relaxed_in_r2scan_ev": {"mean": 6.25, "standard_deviation": 0.35, "sites": 12}, "states_in_hse06": [{"charge": "+2", "sites_where_it_is_the_lowest_of_the_charges_tried_somewhere_in_the_gap": 12, "sites_by_unpaired_electrons": {"0": 12}, "formation_energy_in_hse06_ev": {"mean": -2.85, "standard_deviation": 0.32, "sites": 12}, "formation_energy_in_r2scan_ev": {"mean": -1.01, "standard_deviation": 0.3, "sites": 12}}, {"charge": "+1", "sites_by_where_its_carriers_lie": {"on or beside the defect": 11, "some trapped elsewhere in the film": 1}, "sites_where_it_is_the_lowest_of_the_charges_tried_somewhere_in_the_gap": 9, "sites_by_unpaired_electrons": {"1": 12}, "sites_by_element_with_most_spin": {"Zr": 12}, "formation_energy_in_hse06_ev": {"mean": 1.4, "standard_deviation": 0.32, "sites": 12}, "formation_energy_in_r2scan_ev": {"mean": 2.37, "standard_deviation": 0.28, "sites": 12}}, {"charge": "0", "sites_by_where_its_carriers_lie": {"on or beside the defect": 12}, "sites_where_it_is_the_lowest_of_the_charges_tried_somewhere_in_the_gap": 8, "sites_by_unpaired_electrons": {"0": 12}, "formation_energy_in_hse06_ev": {"mean": 5.79, "standard_deviation": 0.25, "sites": 12}, "formation_energy_in_r2scan_ev": null}, {"charge": "−1", "sites_by_where_its_carriers_lie": {"on or beside the defect": 7, "some trapped elsewhere in the film": 5}, "sites_where_it_is_the_lowest_of_the_charges_tried_somewhere_in_the_gap": 9, "sites_by_unpaired_electrons": {"1": 12}, "sites_by_element_with_most_spin": {"Zr": 12}, "formation_energy_in_hse06_ev": {"mean": 10.39, "standard_deviation": 0.33, "sites": 12}, "formation_energy_in_r2scan_ev": {"mean": 9.71, "standard_deviation": 0.34, "sites": 12}}, {"charge": "−2", "sites_by_where_its_carriers_lie": {"some trapped elsewhere in the film": 7, "on or beside the defect": 5}, "sites_where_it_is_the_lowest_of_the_charges_tried_somewhere_in_the_gap": 12, "sites_by_unpaired_electrons": {"0": 12}, "formation_energy_in_hse06_ev": {"mean": 15.15, "standard_deviation": 0.42, "sites": 12}, "formation_energy_in_r2scan_ev": {"mean": 13.67, "standard_deviation": 0.42, "sites": 12}}], "film": {"cells": 6, "atoms_in_a_cell": {"O": 72, "Zr": 36}, "atoms_of_all_its_cells_by_number_of_bonds_in_r2scan": {"O": {"2": 12, "3": 262, "4": 156, "5": 2}, "Zr": {"5": 6, "6": 79, "7": 109, "8": 21, "9": 1}}, "density_in_r2scan_rvv10_g_per_cm3": 5.51, "static_dielectric_constant_in_r2scan": 21.55, "electronic_dielectric_constant_in_r2scan": 4.72, "gap_in_hse06_ev": 5.21, "gap_in_r2scan_ev": 4.05, "cells_found_to_trap_one_hole_stably_with_nothing_added_in_hse06": "6 of 6", "level_of_that_hole_above_valence_edge_in_hse06_ev": {"mean": 0.97, "standard_deviation": 0.06, "sites": 6}, "cells_found_to_trap_one_electron_stably_with_nothing_added_in_hse06": "6 of 6", "level_of_that_electron_above_valence_edge_in_hse06_ev": {"mean": 4.61, "standard_deviation": 0.12, "sites": 6}}, "run_times": ["a batch of r²SCAN relaxations in our DFT code, 372 runs (107 to 108 atoms): 10 to 1,131 s each on 16 vCPUs (AMD EPYC, Intel Xeon).", "a batch of HSE06 relaxations in our DFT code, 93 runs (2 to 108 atoms): 22 to 935 s each on 16 vCPUs (AMD EPYC).", "a batch of HSE06 single points in our DFT code, 12 runs (107 atoms): 67 to 486 s each on 16 vCPUs (AMD EPYC).", "a further r²SCAN relaxation in our DFT code, 27 runs (107 atoms): 15 to 103 s each on 16 vCPUs (AMD EPYC, Intel Xeon).", "a further HSE06 relaxation in our DFT code, 17 runs (107 atoms): 61 to 850 s each on 16 vCPUs (AMD EPYC, Intel Xeon).", "a further HSE06 single point in our DFT code, 7 runs (107 atoms): 121 to 1,746 s each on 8 vCPUs (Intel Xeon).", "a further HSE06 single point in our DFT code, 2 runs (107 atoms): 69 to 193 s each on 16 vCPUs (Intel Xeon).", "a further HSE06 single point in our DFT code, with no result (107 atoms): 2 s on 8 vCPUs (Intel Xeon)."]}